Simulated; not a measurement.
{"formula": "InRuO4", "space_group": "P2_1/c", "property": "relaxed structure and formation energy", "method": {"name": "r²SCAN", "program": "dft", "known_error": "On oxides and halides in our tests, it missed measured formation enthalpies by 0.07 eV per atom and volumes by 1% on average. Its competing phases and elements may have used one too. Put on one zero, their energies agreed within 0.13 meV per atom in nine of ten, but about one magnetic run in fifty ended in another state."}, "notes": ["A learned potential took the relaxation's first steps, and DFT finished it. No distortion of lower symmetry was looked for, except any that an order of spins or orbitals brings, so the crystal may be unstable against one.", "The hull is built from a list of measured and predicted phases of these elements, in the same method. Most of those were relaxed by a learned potential and then loosely by DFT, which in a few left the potential's cell as it was.", "In our tests the cohesive energies of 22 transition metals missed by 0.4 eV per atom on average, and a compound carries its elements' errors in proportion.", "A label such as O1 counts that element's sites, in the structure's order.", "The formation energy is relative to tetragonal In, hcp Ru and O₂ molecules.", "Our list of phases has no other structure of this formula, so none was compared.", "Its gap is called direct or indirect in the zone of the magnetic cell, which is twice as large as the crystal's primitive cell and folds its bands.", "The calculation leaves out spin–orbit coupling, which is strong on Ru, and can change or remove the moments, and with them the order and any gap.", "r²SCAN can choose the wrong magnetic order, or give one to a crystal that really has none."], "caution": "Some of these results are doubtful; see the notes after them.", "structure": {"cell": {"a": 5.678, "b": 4.74, "c": 5.579, "beta": 110.56}, "sites": [["In", "2a", 0, 0, 0], ["Ru", "2d", 0.5, 0, 0.5], ["O", "4e", 0.1721, 0.1656, 0.377], ["O", "4e", 0.3704, 0.7123, 0.679]], "relaxed_in": "r²SCAN", "before_relaxation": {"source": "a calculated one from the Alexandria database", "space_group": "P2_1/c", "cell": {"a": 5.75, "b": 4.794, "c": 5.62, "beta": 109.84}, "sites": [["In", "2a", 0, 0, 0], ["Ru", "2d", 0.5, 0, 0.5], ["O", "4e", 0.1717, 0.1649, 0.3741], ["O", "4e", 0.3737, 0.7145, 0.6765]]}}, "values": {"formation_energy_eV_per_atom": -1.367, "energy_above_hull_meV_per_atom": 5, "cohesive_energy_eV_per_atom": 4.71, "band_gap_eV": 0.63, "gap_is_direct": false, "least_direct_gap_eV": 0.7, "density_g_per_cm3": 6.61, "volume_Å3_per_atom": 11.72, "magnetic_order": "antiferromagnetic", "kind_of_order_is_decided_in_this_method": true, "net_moment_μB_per_formula_unit": 0.0, "dimensions_of_bonding": 3, "is_polar": false, "nearest_neighbours_Å": {"Ru–O": 1.91, "In–O": 2.1}, "neighbours": {"In": "6 O (2 at 2.10, 2 at 2.13 and 2 at 2.23 Å) [InO₆ octahedron, angles 72 to 108°]", "Ru": "6 O (2 at 1.91, 2 at 1.96 and 2 at 1.98 Å) [RuO₆ octahedron, angles 83 to 97°]", "O1": "1 Ru at 1.91 Å and 2 In at 2.10 and 2.13 Å", "O2": "2 Ru at 1.96 and 1.98 Å (137° apart) and 1 In at 2.23 Å"}, "shortest_distances_of_other_pairs_Å": {"In–Ru": 3.21, "In–In": 3.66, "Ru–Ru": 3.66}, "lowest_mixture_of_other_formulas": [{"formula": "Ru2O5", "space_group": "C2/c", "share_of_atoms": 0.583, "formation_energy_eV_per_atom": -1.031, "structure_is_from": "Alexandria"}, {"formula": "In2O3", "space_group": "Ia-3", "share_of_atoms": 0.417, "formation_energy_eV_per_atom": -1.851, "structure_is_from": "the Materials Project"}], "energy_above_that_mixture_meV_per_atom": 5}, "notes_on_the_results": {"notes": ["Through its 6 O, In shares edges with 2 Ru, and corners with 4 In (In–O–In 120°) and 4 Ru. Through its 6 O, Ru shares edges with 2 In, and corners with 4 In and 4 Ru (Ru–O–Ru 137°).", "Without a U, the gap in r²SCAN of a compound with moments on an open d shell can be several times too narrow."]}, "run_times": {"relaxation_and_ground_state": ["The learned potential PET-MAD, first guess at the structure, which DFT may not use (12 atoms): 10 s on 4 vCPUs (Intel Xeon).", "r²SCAN single point, 2 runs (12 atoms): 8 s (64 k-points, spin-polarised) and 10 s (200 k-points, light settings) on 4 vCPUs.", "r²SCAN single point, 16 runs (spin-polarised): from 6 s (12 atoms, 216 k-points, light settings) to 17 s (24 atoms, 100 k-points, light settings) on 16 vCPUs, summing to 3.0 min.", "r²SCAN single point (12 atoms, 672 k-points, spin-polarised): 3 s on one H100 GPU.", "r²SCAN relaxation (12 atoms, 256 k-points, spin-polarised, 7 steps): 16 s on 16 vCPUs (AMD EPYC).", "r²SCAN relaxation, 2 runs (24 atoms, spin-polarised): 4 s (64 k-points, 6 steps) and 4 s (90 k-points, 5 steps) on one H100 GPU.", "r²SCAN single point with band energies, 2 runs (24 atoms, 144 k-points, spin-polarised): 4 s (bands at 46 k-points) and 4 s (bands at 154 k-points) on one H100 GPU.", "Together these used 54 vCPU-minutes and 19 s of an H100."]}}